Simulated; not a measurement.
{"formula": "HfTiNi", "space_group": "Cmcm", "property": "optical response and colour of a metal", "method": {"name": "r²SCAN", "program": "dft", "known_error": "In our tests on 21 metals, its reflectance near 633 nm missed the measured one by 4 percentage points in the median, but by 19 to 28 in copper, TiN and AuAl₂, and in an earlier test by 38 in VN."}, "notes": ["The spectrum is that of independent particles, without local fields or spin–orbit coupling. The free electrons' damping isn't calculated, but taken as 0.1 eV. The transitions between bands are smeared by 0.1 eV, and their lifetimes, which would smooth peaks and dips, are left out.", "A reflectance is a flat surface's at normal incidence, and the colour is that of its mirror reflection in daylight. They and ε are means over polarisations. The film is free-standing and has that mean ε, and the sunlight is AM1.5G. The sphere is far smaller than the wavelength, and a value for a range is a mean over photon energy. The dip is the lowest clear local minimum from 390 to 750 nm, and its place is only rough.", "These are the figures of the magnetic order that is given, and can change much with that order. The plasma energy and colour can be far off if the moments are false.", "The lowest plasmon is taken as the first energy at which ε₁ rises through zero with an ε₂ under 2, or under 5 if that zero is sharp. The strongest peak of energy loss can lie far higher. Over 8 eV ε₁ often grazes zero, so the plasmon can be many eV wide, and another zero could have counted. Its energy hasn't been tested against measurement."], "caution": "The crystal's structure or ground state is in some doubt; see the notes after the results.", "structure": {"cell": {"a": 4.354, "b": 10.176, "c": 4.379}, "sites": [["Hf", "4c", 0, 0.1, 0.25], ["Ti", "4c", 0, 0.4088, 0.25], ["Ni", "4c", 0, 0.752, 0.25]], "relaxed_in": "r²SCAN", "starting_structure": "a calculated one from the Alexandria database"}, "values": {"unscreened_plasma_energy_of_free_electrons_eV": 4.12, "least_unscreened_plasma_energy_over_polarisations_eV": 4.01, "polarisation_of_plasmon_and_onset": "none, as they are those of the mean ε", "lowest_plasmon_eV": 15.31, "interband_onset_eV": null, "reflectance_percent": {"450 nm": 51, "550 nm": 56, "633 nm": 57, "650 nm": 59}, "permittivity_at_633_nm": {"ε1": -3.4, "ε2": 20}, "dip_in_reflectance": {"wavelength_nm": 420, "reflectance_percent": 47}, "interband_ε2": {"0.5 eV": 45, "0.75 eV": 44, "1 eV": 39, "1.25 eV": 39, "1.5 eV": 39, "2 eV": 20, "3 eV": 14, "5 eV": 11}, "plasmonic_quality_−ε1/ε2_at_633_nm": 0.16, "colour_CIELAB": {"L*": 80, "a*": -2, "b*": 4, "C*": 5}, "sunlight_absorbed_by_an_opaque_piece_percent": 39, "daylight_through_a_10_nm_film_percent": 22, "width_of_hyperbolic_range_eV": 0.0, "absorption_of_a_small_sphere_in_water_um2_per_um3": {"400 to 700 nm": 15, "700 to 1350 nm": 4.0}, "mean_interband_ε2_from_800_to_2500_nm": 41}, "ground_state": {"method": "r²SCAN", "program": "dft", "energy_above_hull_meV_per_atom": 81, "magnetic_order": "antiferromagnetic", "kind_of_order_is_decided_in_this_method": false}, "notes_on_the_results": {"notes": ["The free electrons' plasma energy is 4.12 eV (4.2 along a, 4.0 along b and 4.1 along c). The mean ε₁ first rises through zero at 0.94 eV, but with an ε₂ of 42 that is too damped to count as a plasmon. The lowest zero that is sharp, or has little loss, is the plasmon at 15.31 eV.", "Up to 8 eV, the mean ε₂ of the transitions between bands has a local peak of 13 at 4.8 eV. It is already over 1 at 0.3 eV, the lowest energy that is looked at, so no onset is given. A clear window, in which it stays under 1 just above the plasmon, is looked for only where the plasmon lies under 5 eV.", "At 633 nm, depending on the polarisation, it reflects 59% along a, 57% along b and 57% along c, a contrast of 2 points.", "The absorption of a small sphere of it in water has no strong, clear peak between 0.5 and 5 eV, but rises to 47 μm² per μm³ by 5 eV. The sphere's plasmon needs ε₁ near −3.5 and a small ε₂.", "From 3.61 eV to 4.72 eV, ε₁ is negative for one polarisation and positive for another, and that is the widest of several such stretches. But to count as hyperbolic it has to be larger in size than ε₂ in both, and no such range is 0.05 eV wide. Within that stretch it comes nearest at 4.10 eV, where ε is −1.9 + 9.4i along a, 2.1 + 10i along b and −0.03 + 10i along c.", "The remaining notes are on the crystal's structure and ground state.", "The magnetic order is undecided, since the lowest states are too close to rank with confidence. Only some starts reach its moments, and DFT often gives such a metal moments that the real one lacks, so this one's may not be real."]}, "run_times": {"this_property": ["r²SCAN single point with independent-particle optics (6 atoms, 900 k-points, 450-point k-mesh for the optics, 117 bands, k·p interpolation between the k-points, spin-polarised): 6.7 min on 4 vCPUs (AMD EPYC)."]}}